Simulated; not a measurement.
{"formula": "Y6CN2", "space_group": "C2/m", "property": "one free layer's structure and bands, and the energy to peel it off the crystal", "method": {"name": "r²SCAN+rVV10", "program": "dft", "known_error": "Layers with moments or a Hubbard U are all but untested against measurement, and in our tests of r²SCAN+rVV10 on others its exfoliation energies lay within the wide scatter of measurements for three crystals and 35% under the one measurement for a fourth, and of gapless layers only graphene has been compared, whose work function it put 0.3 eV too low."}, "notes": ["The layer's values leave out spin–orbit coupling.", "The free layer keeps the order of spins that it has within the crystal, though the crystal as a whole is antiferromagnetic, and no other was tried.", "r²SCAN can give a metal moments that the real one lacks, so the layer's may be false, and so may the bands that it has with them.", "The layer was relaxed with about 14 Å of vacuum between its images, keeping its symmetry, and wasn't tested for distortions or unstable vibrations. Its cell is converged to about 0.3% by its stress, with any steps made between relaxations in fixed cells.", "The space group and the ground state are the bulk crystal's, as are the sizes of the errors in the later notes, though their warnings about the method hold for the layer too."], "caution": "Some of these results are doubtful; see the notes after them.", "values": {"exfoliation_energy_meV_per_Å2": 129.8, "exfoliation_energy_meV_per_atom": 471, "layer_band_gap_eV": 0.0, "layer_states_at_fermi_level_per_eV_per_atom": 0.63, "layer_work_function_eV": 3.82, "layer_magnetic_order": "ferromagnetic", "layer_net_moment_μB_per_formula_unit": 2.32, "layer_thickness_between_outermost_nuclei_Å": 2.77, "layer_strain_when_freed_percent": {"least": -1.5, "greatest": -1.2}, "layer_spacing_in_the_crystal_Å": 5.96, "shortest_contact_between_layers_Å": 3.84}, "structure": {"free_layer": {"layer_group_in_its_standard_setting": "c2/m11", "cell": {"a": 3.506, "b": 9.229, "gamma": 100.95}, "columns": ["element", "x", "y", "height_Å", "moment_within_its_sphere_μB"], "atoms": [["Y", 0.5558, 0.1116, -1.384, -0.02], ["Y", 0.2226, 0.4452, -1.339, 0.05], ["Y", 0.8869, 0.7739, -1.31, 0.16], ["Y", 0.1131, 0.2261, 1.31, 0.16], ["Y", 0.7774, 0.5547, 1.339, 0.05], ["Y", 0.4442, 0.8884, 1.384, -0.02], ["C", 0.0, 0.0, 0.0, 0.0], ["N", 0.6684, 0.3367, -0.004, 0.0], ["N", 0.3316, 0.6633, 0.004, 0.0]], "relaxed_in": "r²SCAN+rVV10"}, "bulk_crystal": {"cell": {"a": 13.415, "b": 3.548, "c": 8.554, "beta": 106.98}, "sites": [["Y", "4i", 0.0372, 0, 0.2995], ["Y", "4i", 0.2966, 0, 0.3711], ["Y", "4i", 0.368, 0, 0.9626], ["C", "2a", 0, 0, 0], ["N", "4i", 0.3315, 0, 0.6621]], "relaxed_in": "r²SCAN+rVV10", "starting_structure": "a calculated one from the Alexandria database"}}, "ground_state": {"method": "r²SCAN+rVV10", "program": "dft", "energy_above_hull_meV_per_atom": 40, "magnetic_order": "antiferromagnetic"}, "notes_on_the_results": {"notes": ["The shortest contact between the crystal's layers is Y–Y, which may be partly a chemical bond, unlike those in the van der Waals crystals of our tests.", "The remaining notes are on the crystal's structure and ground state.", "Only some starts reach its moments, and DFT often gives such a metal moments that the real one lacks, so this one's may not be real."]}, "run_times": {"this_property": ["r²SCAN+rVV10 single point, 9 runs (spin-polarised): from 32 s (9 atoms, 96 k-points, cell with vacuum) to 6.8 min (18 atoms, 576 k-points) on 16 vCPUs (AMD EPYC), summing to 31 min.", "r²SCAN+rVV10 relaxation in a fixed cell, 5 runs (9 atoms, 96 k-points, spin-polarised, cell with vacuum): from 30 s to 37 s (both of those: 4 steps) on 16 vCPUs (AMD EPYC), summing to 2.8 min.", "r²SCAN+rVV10 single point with band energies (9 atoms, 96 k-points, bands at 114 k-points, spin-polarised, cell with vacuum): 46 s on 16 vCPUs (AMD EPYC).", "Together these used 9.1 vCPU-hours."]}}